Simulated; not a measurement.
{"material": "amorphous Co₇₄B₁₉C₇", "nominal_atomic_percent": {"B": 19.0, "C": 7.0, "Co": 74.0}, "how_its_cells_were_made": "The learned potential PET-OMat-S 1.0 cooled 4 melts of about 100 atoms (starting temperature 2400 to 2500 K) at 67 to 69 K/ps, with its pressure corrected to DFT's, to 45% of their starting temperature, and then to 300 K in a few ps. VASP, in r²SCAN at one k-point, with collinear spin from a ferromagnetic start, then relaxed each glass's atoms and volume at 0 K. So fast a quench leaves more disorder than a real glass has, and the composition may really crystallise or unmix.", "cell": "Number 4 of 4. One cell's values scatter about the glass's.", "atoms_in_the_cell": {"B": 19, "C": 7, "Co": 75}, "structure": {"method": "A learned potential's quench, relaxed in r²SCAN by VASP.", "cubic_cell_side_angstrom": 9.823, "positions_angstrom": {"B": [[6.57, 7.17, 3.1], [3.98, 3.29, 6.96], [1.57, 5.29, 1.23], [6.35, 9.49, 0.2], [0.78, 8.07, 2.59], [8.44, 3.41, 3.48], [3.7, 0.77, 1.69], [5.83, 1.36, 4.16], [1.06, 1.82, 8.39], [9.54, 2.29, 2.43], [8.17, 2.88, 9.42], [2.36, 6.51, 8.13], [0.22, 3.79, 6.08], [7.02, 8.35, 6.93], [1.4, 9.17, 6.5], [6.94, 4.25, 5.88], [4.41, 9.68, 7.37], [2.59, 2.65, 4.29], [2.04, 8.9, 9.66]], "C": [[8.13, 5.98, 0.9], [6.27, 5.65, 8.26], [8.32, 9.52, 4.13], [3.6, 7.71, 2.81], [5.05, 4.37, 3.38], [8.98, 6.66, 5.64], [4.61, 6.53, 0.61]], "Co": [[1.91, 0.74, 4.83], [6.27, 0.13, 7.94], [2.04, 1.74, 2.51], [4.97, 8.29, 1.52], [0.07, 6.64, 1.2], [4.26, 9.74, 9.59], [3.43, 6.33, 4.98], [7.94, 1.45, 3.71], [5.14, 7.38, 6.5], [7.35, 6.21, 6.74], [6.29, 5.64, 0.31], [1.45, 3.29, 0.83], [5.07, 3.86, 8.91], [2.17, 8.3, 4.09], [0.18, 4.5, 2.65], [0.6, 9.71, 8.36], [2.18, 6.47, 2.67], [5.69, 9.62, 5.57], [4.34, 2.43, 3.2], [5.99, 5.7, 4.59], [0.0, 3.36, 8.03], [3.5, 4.83, 0.57], [1.61, 7.15, 6.18], [2.89, 8.36, 7.98], [2.72, 7.06, 0.32], [2.78, 5.04, 6.95], [4.07, 0.12, 3.58], [0.05, 8.84, 4.95], [4.0, 4.02, 4.97], [9.61, 1.7, 0.36], [0.05, 5.61, 6.99], [8.65, 8.16, 2.84], [5.61, 3.76, 1.64], [6.56, 9.3, 3.27], [2.5, 8.99, 1.82], [8.24, 9.04, 9.04], [8.4, 6.42, 8.91], [7.59, 5.4, 2.6], [2.76, 4.16, 2.76], [7.31, 7.73, 1.11], [3.96, 2.45, 0.68], [5.27, 4.89, 6.77], [6.44, 1.89, 9.55], [7.52, 7.78, 4.96], [0.66, 7.44, 8.77], [9.06, 8.05, 6.98], [4.35, 6.24, 8.56], [0.15, 6.63, 4.02], [7.73, 2.85, 1.65], [7.98, 0.33, 1.41], [6.5, 3.34, 4.13], [6.18, 2.27, 6.57], [0.45, 2.7, 4.28], [8.34, 2.7, 5.89], [8.62, 4.86, 4.91], [9.06, 4.42, 0.38], [7.37, 4.02, 7.98], [3.44, 8.97, 5.79], [2.12, 1.03, 0.15], [7.93, 0.25, 6.01], [0.23, 9.04, 0.83], [6.25, 7.67, 8.69], [0.3, 1.28, 6.43], [0.22, 0.36, 2.96], [4.77, 6.03, 2.45], [4.94, 7.83, 4.1], [2.03, 2.9, 6.24], [5.74, 1.07, 1.8], [2.61, 3.18, 8.59], [4.55, 1.77, 8.16], [4.11, 1.61, 5.59], [1.55, 4.84, 4.79], [2.59, 0.85, 7.41], [1.25, 5.15, 9.09], [8.3, 1.45, 8.0]]}}, "density": {"method": "The volume that VASP's r²SCAN gave after the learned potential's quench.", "known_error": "Against 31 measured amorphous metals it was 3% high on average, and its root-mean-square error in a change was 9%.", "g_per_cm3": 8.25}}